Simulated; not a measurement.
{"formula": "MoTe2", "space_group": "P-6m2", "property": "surface energy and band edges", "of": {"face": "(0 0 0 1)", "termination": "Te, with Mo at 1.80 Å beneath it as cut"}, "method": {"name": "r²SCAN+rVV10 on a slab, with HSE06 for the band edges that are marked so", "program": "dft", "known_error": "In our tests on ten faces, ionisation energies were on average 0.4 eV off in HSE06 and 0.8 in r²SCAN, and up to 1.1 and 1.7 too low (MgO), and seven faces' affinities 0.3 and 0.4 eV off on average, and up to 0.9 and 1.2; the surface energy is untested."}, "notes": ["Layers, chains or molecules can stay where the learned potential left them, with forces under the limit, so the outer atoms' moves are unsure.", "The cut breaks no bond between nearest neighbours.", "The slab is bare and stoichiometric. A learned potential (PET-OMat) chose its cut and starting positions, from which r²SCAN+rVV10 relaxed it, with its middle held. A reconstruction may have been missed.", "The remaining notes are on the crystal's structure and ground state.", "Without spin–orbit coupling, a narrow gap in r²SCAN+rVV10 of a compound of Sb, Te, Hg or Tl can be too wide as well as too narrow.", "With spin–orbit coupling a gap in r²SCAN+rVV10 is usually too narrow, so it needn't be nearer the real one than the gap without."], "values": {"surface_energy_J_per_m2": 0.12, "cleavage_energy_meV_per_A2": 14.6, "ionisation_energy_eV": 5.05, "electron_affinity_eV": 3.95, "ionisation_energy_hse06_eV": 5.18, "electron_affinity_hse06_eV": 3.74, "gap_at_face_eV": 1.1, "tensile_surface_stress_averaged_over_directions_N_per_m": 0.0, "outer_atoms_move_out_from_slab_middle_A": {"Te": 0.0}}, "measured": ["Measured on Te2Mo (P63/mmc): electron affinity 4.14 eV (film, 5.6 nm, UPS valence edge combined with the Tauc gap).", "Measured on MoTe2 (P63/mmc): ionisation energy 4.9 eV ((0001) face, photoemission)."], "structure": {"cell": {"a": 3.537, "c": 7.83}, "sites": [["Mo", "1a", 0, 0, 0], ["Te", "2h", "1/3", "2/3", 0.2294]], "relaxed_in": "r²SCAN+rVV10", "starting_structure": "a calculated one from the Alexandria database", "slab": {"atoms": 9, "thickness_A": 23.5, "surface_cell": {"a": 3.54, "b": 3.54, "gamma": 120.0}}}, "ground_state": {"method": "r²SCAN+rVV10", "program": "dft", "energy_above_hull_meV_per_atom": 34, "magnetic_order": "none"}, "notes_on_the_results": {"notes": ["The values leave out spin–orbit coupling, which takes the crystal's gap from 1.10 to 0.98 eV, and can move both band edges.", "The remaining notes are on the crystal's structure and ground state.", "The crystal lies 34 meV per atom above another structure of this formula, a measured one (COD 9009147) in space group P6_3/mmc."]}, "run_times": {"this_property": ["The learned potential PET-OMat, first guess at the structure, which DFT may not use (3 atoms): 16 s on 4 vCPUs (Intel Xeon).", "The learned potential PET-OMat, screening and relaxations of candidate slabs (at most 128 atoms, 12 faces): 88 s on 16 vCPUs (Intel Xeon).", "r²SCAN+rVV10 relaxation in a fixed cell, 2 runs (25 k-points, cell with vacuum): 10 s (9 atoms, 2 steps) and 11 s (6 atoms, 4 steps) on 4 vCPUs (Intel Xeon).", "r²SCAN+rVV10 single point, 4 runs: from 4 s (3 atoms, 144 k-points) to 11 s (9 atoms, 36 k-points, cell with vacuum) on 4 vCPUs (Intel Xeon), summing to 25 s.", "r²SCAN+rVV10 single point with band energies, 3 runs: from 4 s (3 atoms, 256 k-points, bands at 1 k-point) to 19 s (9 atoms, 36 k-points, bands at 19 k-points, cell with vacuum) on 4 vCPUs (Intel Xeon), summing to 28 s.", "HSE06 single point with band energies (3 atoms, 256 k-points, bands at 3 k-points): 15 s on 16 vCPUs (AMD EPYC).", "HSE06 single point (6 atoms, 16 k-points, cell with vacuum): 7 s on 16 vCPUs (Intel Xeon).", "Together these used 35 vCPU-minutes."]}}